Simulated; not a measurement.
{"reaction": "SiH2(NCMe) → SiH2 + MeCN", "what": "Loss of NCMe from (acetonitrile)dihydridosilicon as a neutral molecule, in the gas", "ligands": {"NCMe": "acetonitrile"}, "about": "Each species is calculated as one uncharged molecule in vacuum, in its lowest form found, whatever its form in a real solid, liquid or vapour. Molecules are chosen to fill series, and some have never been made.", "series": ["Loss of NCMe from MH2(NCMe) as a neutral molecule, in the gas", "Loss of L from SiH2L as a neutral molecule, in the gas"], "method": {"program": "The DFT code, in Gaussian basis sets, with all electrons and scalar relativity (X2C).", "structures": "Shapes, conformers and spins were searched with the learned potential OrbMol-v2. The lowest few of each spin were then relaxed in PBE0-D3(BJ), which also gave the harmonic vibrations. That used x2c-TZVPPall on C and H, and the energies' basis on other atoms.", "energies": "Single points on those structures, each with a search for lower electronic states, in x2c-TZVPPall (quadruple zeta from K on) with added diffuse functions, and with no counterpoise correction. Open shells are unrestricted, and so is a singlet where that lowers it. Each species has the spin that is lowest in ωB97M-V, which is the main method. ωB97M(2) is a double hybrid.", "CCSD(T)": "On restricted Hartree–Fock orbitals, in x2c-TZVPPall, plus MP2's change on going to x2c-QZVPPall with added diffuse functions. Hf to Hg instead have cc-pwCVTZ-PP and cc-pwCVQZ-PP, with core potentials. The valence is correlated, with any shells just under it, and the rest is frozen. It isn't extrapolated to a complete basis.", "thermal_terms": "An ideal gas at 1 bar, of rigid rotors with PBE0-D3(BJ)'s unscaled harmonic vibrations. The entropy of modes under about 100 cm⁻¹ is damped by Grimme's formula. Only one conformer counts, so entropies and free energies of floppy molecules are rough. All the methods share these terms, and the spin–orbit shift.", "charges_and_bond_orders": "Intrinsic charges and spin populations come from the DFT code's own form of intrinsic atomic orbitals, and bond orders are Wiberg–Mayer indices in similar orbitals.", "spin_orbit_coupling": "Only degenerate radicals' first-order lowering is counted, from their PBE0 orbitals, or for a free atom from the DFT code's built-in PBE atom."}, "check_against_measurements": "This reaction counts as unchecked, as the check had too few cases like it. On 25 measured binding enthalpies of neutral ligands (mostly CO on transition metals, and amines and ethers on group 13), ωB97M-V is off by a mean of 13 kJ/mol (12%), and misses the marks that were set beforehand.", "check_of_the_search": "Of 139 random reactions that were searched again, with 2.5 times the effort and other random starts, 0 of 263 species and 2 of 32 saddles came out over 4 kJ/mol lower. The largest fall in a barrier was 41 kJ/mol (13%). The reaction enthalpies moved by a mean of 0.1 kJ/mol (0.04%). That leaves out 1 whose repeat hadn't ended.", "the_broken_bond_in_PBE0-D3(BJ)": {"ligand": "NCMe", "distances_Å": {"Si–N": 1.882}, "bond_order": 0.7, "relaxed_force_constant_N_per_m": 138, "ligand's_intrinsic_charge_e": 0.19, "ligand's_Bader_charge_e": -0.16, "electronic_energy_to_part_the_unrelaxed_fragments_kJ_per_mol": 120, "their_relaxation_afterwards_kJ_per_mol": {"the rest": -1, "the ligand": 0}}, "species": [{"species": "SiH2(NCMe)", "name": "(acetonitrile)dihydridosilicon", "formula": "C2H5NSi", "spin": "singlet", "starts_relaxed": {"by the learned potential": 48, "by DFT, until clearly higher": 1}}, {"species": "SiH2", "name": "silylene", "formula": "H2Si", "spin": "singlet", "spins_tried": ["singlet", "triplet"], "starts_relaxed": {"by the learned potential": 14, "by DFT, until clearly higher": 6}}, {"species": "MeCN", "name": "acetonitrile", "formula": "C2H3N", "smiles": "CC#N", "spin": "singlet"}], "run_times": ["search over shapes, conformers and spins, with the learned potential OrbMol-v2, 3 runs (3 to 9 atoms): 11 to 44 s each on 4 vCPUs (AMD EPYC).", "PBE0-D3(BJ) relaxations and vibrations, in the DFT code, 3 runs (3 to 9 atoms): 22 to 32 s each on 4 vCPUs (AMD EPYC, Intel Xeon).", "single points in four functionals, with PBE0's charges and bond orders, in the DFT code, 3 runs (3 to 9 atoms): 11 to 29 s each on 4 vCPUs (AMD EPYC).", "CCSD(T) in a triple-zeta basis, and MP2 in a quadruple-zeta one, in the DFT code (9 atoms): 22 s on 8 vCPUs (AMD EPYC).", "CCSD(T) in a triple-zeta basis, and MP2 in a quadruple-zeta one, in the DFT code, 2 runs (3 to 6 atoms): 5 to 6 s each on 4 vCPUs (AMD EPYC).", "PBE0-D3(BJ) single points of the two unrelaxed fragments, in the DFT code (3 atoms): 9 s on 4 vCPUs (AMD EPYC)."]}